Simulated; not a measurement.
{"formula": "SrCuGa4", "space_group": "Cmcm", "property": "relaxed structure and formation energy", "method": {"name": "r²SCAN", "program": "dft", "known_error": "On alloys and other crystals with few anions or none in our tests, it missed measured formation enthalpies by 0.05 eV per atom and volumes by 1.5% on average. Its competing phases and elements may have used any of our builds. Put on one zero, their energies agreed within 0.13 meV per atom in nine of ten, but about one magnetic run in fifty ended in another state."}, "notes": ["A learned potential took the relaxation's first steps, and DFT finished it. No distortion of lower symmetry was looked for, except any that an order of spins or orbitals brings, so the crystal may be unstable against one.", "The hull is built from a list of measured and predicted phases of these elements, in the same method. Most of those were relaxed by a learned potential and then loosely by DFT, which in a few left the potential's cell as it was.", "In our tests the cohesive energies of 22 transition metals missed by 0.4 eV per atom on average, and a compound carries its elements' errors in proportion.", "The states at the Fermi level are averaged over about 0.1 eV.", "A label such as Ga1 counts that element's sites, in the structure's order.", "The formation energy is relative to fcc Sr (ferromagnetic in r²SCAN, unlike the real metal; the moments lower that metal by about 8 meV per Sr atom), fcc Cu and α-Ga.", "Our list of phases has no other structure of this formula, so none was compared."], "values": {"formation_energy_eV_per_atom": -0.302, "energy_above_hull_meV_per_atom": 107, "cohesive_energy_eV_per_atom": 3.14, "band_gap_eV": 0.0, "states_at_fermi_level_per_eV_per_atom": 0.27, "unenhanced_sommerfeld_coefficient_mJ_per_K2_per_mol_of_atoms": 0.64, "density_g_per_cm3": 6.25, "volume_Å3_per_atom": 19.03, "magnetic_order": "none", "dimensions_of_bonding": 3, "is_polar": false, "nearest_neighbours_Å": {"Cu–Ga": 2.42, "Ga–Ga": 2.62, "Sr–Ga": 3.04}, "neighbours": {"Sr": "13 Ga at 3.04 to 3.48 Å and 2 Cu at 3.26 Å", "Cu": "7 Ga (1 at 2.42, 2 at 2.53 and 4 at 2.56 Å) and 2 Sr at 3.26 Å", "Ga1": "6 Ga (4 at 2.95 and 2 at 2.97 Å) and 4 Sr at 3.31 Å", "Ga2": "1 Cu at 2.42 Å, 8 Ga (4 at 2.95 and 4 at 3.07 Å) and 3 Sr (1 at 3.04 and 2 at 3.48 Å) [distorted cuboctahedron]", "Ga3": "3 Cu (1 at 2.53 and 2 at 2.56 Å), 6 Ga (1 at 2.62 and 5 at 2.97 to 3.07 Å) and 3 Sr (2 at 3.15 and 1 at 3.37 Å)"}, "lowest_mixture_of_other_formulas": [{"formula": "SrGa4", "space_group": "I4/mmm", "share_of_atoms": 0.741, "formation_energy_eV_per_atom": -0.479, "structure_is_from": "the Materials Project"}, {"formula": "SrCu9Ga4", "space_group": "I4/mcm", "share_of_atoms": 0.259, "formation_energy_eV_per_atom": -0.21, "structure_is_from": "Alexandria"}], "energy_above_that_mixture_meV_per_atom": 107}, "structure": {"cell": {"a": 4.228, "b": 15.878, "c": 6.803}, "sites": [["Sr", "4c", 0, 0.3807, 0.25], ["Cu", "4c", 0, 0.7245, 0.25], ["Ga", "4a", 0, 0, 0], ["Ga", "4c", 0, 0.5722, 0.25], ["Ga", "8f", 0, 0.1854, 0.0572]], "relaxed_in": "r²SCAN", "before_relaxation": {"source": "a calculated one from the Alexandria database", "space_group": "Cmcm", "cell": {"a": 4.286, "b": 16.023, "c": 6.881}, "sites": [["Sr", "4c", 0, 0.38, 0.25], ["Cu", "4c", 0, 0.7248, 0.25], ["Ga", "4a", 0, 0, 0], ["Ga", "4c", 0, 0.5709, 0.25], ["Ga", "8f", 0, 0.1841, 0.0569]]}}, "notes_on_the_results": {"notes": ["No moments survive from a start with parallel spins."]}, "run_times": {"relaxation_and_ground_state": ["The learned potential PET-MAD, first guess at the structure, which DFT may not use (12 atoms): 10 s on 4 vCPUs (Intel Xeon).", "r²SCAN single point, 4 runs (12 atoms): from 10 s (48 k-points, spin-polarised) to 49 s (384 k-points) on 4 vCPUs, summing to 93 s.", "r²SCAN relaxation, 2 runs (12 atoms): 9 s (162 k-points, 5 steps) and 11 s (384 k-points, 4 steps) on 16 vCPUs (AMD EPYC).", "r²SCAN single point with band energies (12 atoms, 200 k-points, bands at 217 k-points): 21 s on 16 vCPUs (Intel Xeon).", "Together these used 18 vCPU-minutes."]}}